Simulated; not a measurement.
{"property": "hyperfine couplings of a paramagnetic defect, as ESR and ENDOR would see them", "host": "crystalline InGaZnO₄, with Ga and Zn ordered in rows", "formula": "InGaZnO4", "defect": "Li on a site of Zn next to N on a site of O", "symbol": "Li_Zn–N_O", "charge": 1, "spin_S": "1/2", "lies_on": "site 3 of O's 4 kinds (2 Ga and 2 Zn at a mean 2.03 Å in the crystal)", "method": "Every coupling is calculated by DFT, and not measured, in the plane-wave PAW program VASP 6.6.1 (a patched build), with the tensors as in Szász, Hornos, Marsman and Gali (Phys. Rev. B 88, 075202). Each is under its method's name: the screened hybrid HSE06; DD-PBE0, an unscreened hybrid with a share of 1/ε∞ = 0.247 of exact exchange (with ε∞ from r²SCAN in our DFT code); the meta-GGA r²SCAN; or the GGA PBEsol. With less exact exchange a trapped carrier tends to spread further. The cell has 168 sites, on r²SCAN's lattice from our DFT code, with the Γ point alone, a cutoff of 435 eV and the PAW files Ga_d_GW, In_d, Li_sv_GW, N, O and Zn_GW. The starting structure and the spin came from an earlier search over sites, shapes and spins, in r²SCAN and HSE06 in our DFT code. HSE06 relaxed it at that spin, aiming at forces under 0.05 eV/Å. Each method was then made self-consistent at that one structure and spin, from HSE06's orbitals. The contact term includes VASP's perturbative term for the core's polarisation at N and O, which VASP finds with a GGA's potential in every method. It leaves out the frozen core's polarisation at Ga, In and Zn. The calculation is scalar-relativistic, with no spin–orbit coupling, and so has no g shift and no orbital term. It has no vibrations either. Nuclear spins, moments and abundances are from EasySpin's table, after Stone (IAEA INDC(NDS)-0658 and 0650). For Zn the quadrupole moment is from Stone's later table (INDC(NDS)-0833).", "lab_check": "For nuclei other than transition-metal guests' own, the method passed its check against 73 measured couplings of 45 centres: HSE06's median error in a coupling's size was 7%, with 65 within 30%. DD-PBE0's was 7%, r²SCAN's 10% and PBEsol's 19%. HSE06's median error in 16 measured quadrupole couplings' sizes was 8%, and 58 of 71 centres had the point group of their source's model. Signs weren't checked, and many of the measured values were read from abstracts or from others' tables. Another 8 measured centres have no finished calculation.", "known_error": "In tests in HSE06 on a few centres, the largest coupling of the atom with the most spin changed by up to 7% in a cell twice as large (5 centres, in SiC, AlN, Si₃N₄ and HfO₂), by up to 3% with a higher cutoff and finer grids (9 centres), and by under 1% when relaxed further (10). In the first two of those tests, weaker couplings changed by up to 11% and 6%. All of those were at the Γ point. For five more centres in smaller cells of InGaZnO₄, In₂O₃ and ZnO, three of them at a mean-value point, the higher cutoff and finer grids changed none by over 4%. In narrower gaps the spin reaches further, and the errors are larger: for Se⁺ in Si, in PBEsol, 512 sites on a mesh changed the nearest Si's coupling by about 20%, and a weaker one by over a factor of two. Each PAW file was tested on a few small radicals or free ions, against all-electron X2C in PySCF in the same functional, with the coupling's operator by our own code. Each isotope below has VASP's error in a for the worst test with s-like spin, and for the worst with pure p or d spin, whose a comes from polarisation alone, where there was such a test. Those errors are percentages of the all-electron HSE06 value, and a positive one lies on the side away from zero. With p or d spin, much of r²SCAN's and PBEsol's difference from HSE06 in a is this error in the core's treatment, so b and the atoms' spins compare the functionals more fairly. The field gradients weren't tested in that way. Quadrupole couplings of B, Zn, Ga, Ge and In may be somewhat off. Searching 61 defects again, with three times the random moves, found a lower state at 7 of their 183 stable charges (4%).", "definitions": "Couplings are for H = S·A·I, with the state's whole spin S, and include the sign of the isotope's magnetic moment. The isotropic part a is the contact term. The axial part b is half of the dipolar principal value of largest size, so an axial tensor has a + 2b along its axis and a − b across it. At g = 2, 28.0 MHz splits a line by 1 mT. Vzz is the electric field gradient's principal value of largest size, and η is |Vxx − Vyy|/|Vzz|. In the methods other than HSE06, b and Vzz are from the principal values whose axes lie nearest to HSE06's. An atom's spin is the net spin, in electrons, of all the space that is nearer to it than to any other atom, so a vacancy's is shared among its neighbours. The parts by angular momentum are those within its PAW sphere, which misses much of a diffuse orbital and can take in some of a neighbour's. Places are in Å from the defect's middle. They and the axes are in the Cartesian frame of the primitive cell below. A small v is a vacancy.", "notes": ["In the search this charge was never the lowest, at any Fermi level in the gap, so it would be seen only out of equilibrium, as after light or irradiation.", "The quadrupole coupling of Li may be somewhat too large. "], "structure_in_HSE06": {"in_words": "One Li lies on a 5-fold site of Zn, with 4 O at 1.85 to 2.05 Å. One N lies 0.66 Å from a 4-fold site of O, with 1 O at 1.35 Å and 2 Ga at 1.90 to 2.10 Å. Those two atoms are 3.10 Å apart. Of the host's other atoms, these have drawn apart: O–In from 2.23 to 3.07 Å.", "atoms_as_element_x_y_z_spin": ["Li -0.23 0.04 -1.53 0.00", "N 0.23 -0.04 1.53 0.52", "O 0.74 -0.40 2.72 0.36", "O -0.24 0.03 -3.38 0.00", "Ga 1.63 -1.00 0.69 0.00", "O -0.15 1.85 -0.77 0.01", "O -1.87 -0.92 -0.92 0.01", "O 1.56 -0.89 -1.15 0.00", "Ga -0.18 2.00 1.28 0.01", "Zn -1.92 -0.93 1.29 0.04", "O -0.26 2.06 3.22 0.00", "O -1.90 -0.84 3.28 0.02", "O 3.13 0.00 0.93 0.00", "In -0.36 0.16 4.49 0.00"]}, "spin_on_all_atoms_by_element": {"HSE06": {"Ga": 0.01, "In": 0.0, "Li": 0.0, "N": 0.52, "O": 0.43, "Zn": 0.04}, "DD-PBE0": {"Ga": 0.01, "In": 0.0, "Li": 0.0, "N": 0.52, "O": 0.43, "Zn": 0.04}, "r²SCAN": {"Ga": 0.01, "In": 0.0, "Li": 0.0, "N": 0.51, "O": 0.44, "Zn": 0.04}, "PBEsol": {"Ga": 0.02, "In": 0.0, "Li": 0.0, "N": 0.46, "O": 0.47, "Zn": 0.05}}, "isotopes": {"¹⁴N": {"I": "1", "γ/2π_MHz/T": 3.078, "Q_barn": 0.02044, "natural_abundance_percent": 99.632, "tests_on_radicals": {"with s-like spin": {"all_electron_a_in_HSE06_MHz": 127, "VASP's_error_percent": {"HSE06": 2, "r²SCAN": 13, "PBEsol": 5}}, "with pure p spin": {"all_electron_a_in_HSE06_MHz": 26.2, "VASP's_error_percent": {"HSE06": 6, "r²SCAN": 67, "PBEsol": 22}}, "VASP's_error_in_b_in_HSE06_percent": 3}}, "⁷Li": {"I": "3/2", "γ/2π_MHz/T": 16.548, "Q_barn": -0.04, "natural_abundance_percent": 92.41, "tests_on_radicals": {"with s-like spin": {"all_electron_a_in_HSE06_MHz": 385, "VASP's_error_percent": {"HSE06": -5, "r²SCAN": -7, "PBEsol": -4}}}}, "¹⁷O": {"I": "5/2", "γ/2π_MHz/T": -5.774, "Q_barn": -0.0256, "natural_abundance_percent": 0.038, "tests_on_radicals": {"with s-like spin": {"all_electron_a_in_HSE06_MHz": -275, "VASP's_error_percent": {"HSE06": 3, "r²SCAN": 15, "PBEsol": 6}}, "with pure p spin": {"all_electron_a_in_HSE06_MHz": -58.8, "VASP's_error_percent": {"HSE06": 5, "r²SCAN": 69, "PBEsol": 19}}, "VASP's_error_in_b_in_HSE06_percent": 2}}, "⁶⁹Ga": {"I": "3/2", "γ/2π_MHz/T": 10.248, "Q_barn": 0.171, "natural_abundance_percent": 60.108, "tests_on_radicals": {"with s-like spin": {"all_electron_a_in_HSE06_MHz": 1783, "VASP's_error_percent": {"HSE06": -1, "r²SCAN": -3, "PBEsol": 0}}, "with pure p spin": {"all_electron_a_in_HSE06_MHz": -310, "VASP's_error_percent": {"HSE06": 22, "r²SCAN": 31, "PBEsol": 5}}, "VASP's_error_in_b_in_HSE06_percent": -2}}, "¹¹⁵In": {"I": "9/2", "γ/2π_MHz/T": 9.386, "Q_barn": 0.77, "natural_abundance_percent": 95.71, "tests_on_radicals": {"with s-like spin": {"all_electron_a_in_HSE06_MHz": 3007, "VASP's_error_percent": {"HSE06": -3, "r²SCAN": 0, "PBEsol": 1}}, "with pure p spin": {"all_electron_a_in_HSE06_MHz": -489, "VASP's_error_percent": {"HSE06": -3, "r²SCAN": 2, "PBEsol": -2}}, "VASP's_error_in_b_in_HSE06_percent": 0}}, "⁶⁷Zn": {"I": "5/2", "γ/2π_MHz/T": 2.669, "Q_barn": 0.122, "natural_abundance_percent": 4.1, "tests_on_radicals": {"with s-like spin": {"all_electron_a_in_HSE06_MHz": 577, "VASP's_error_percent": {"HSE06": -2, "r²SCAN": -1, "PBEsol": 0}}, "VASP's_error_in_b_in_HSE06_percent": 3}}}, "about_the_shells": "No symmetry was imposed on the runs. The approximate point group has those of the crystal's operations that keep the nearby atoms within 0.07 Å (0.2 Å in a flexible network, if its bonds match), and the main spins and their couplings within 15%, in HSE06 or on a mesh if one was run. Spins and tensors are averaged over it, since the supercell and its k-point often have less symmetry than the defect. Where they split like nuclei by more than that, the group found is too low. A shell is the nuclei of one element that lie about as far from the defect's middle and whose principal values match within about 5% of the largest, by symmetry or by chance. Its values are their mean, and its place, neighbours and axis are those of one of them. Only the defect's own atoms, those with the most spin and the most strongly coupled are given, and none that lies nearly as close to the defect's image in the next cell. The values are for one frozen structure, whose spin can be gathered on fewer atoms than ESR finds. A real centre that hops or tunnels between like distortions shows their average, and one on another of the host's sites may differ.", "approximate_point_group": "C1", "shells": [{"nucleus": "¹⁴N", "count": 1, "role": "the defect's own and the one with the most spin in HSE06", "place_Å": "0.23 -0.04 1.53", "neighbours": "1 O at 1.35 Å and 2 Ga at 1.90 to 2.10 Å", "spin_on_each_atom": {"HSE06": 0.516, "DD-PBE0": 0.517, "r²SCAN": 0.505, "PBEsol": 0.456}, "spin_in_its_sphere_in_HSE06": {"s": 0.014, "p": 0.348}, "isotropic_a_MHz": {"HSE06": 20.6, "DD-PBE0": 20.4, "r²SCAN": 35.5, "PBEsol": 13.7}, "core's_part_of_a_in_HSE06_MHz": -27.0, "axial_b_MHz": {"HSE06": 27.4, "DD-PBE0": 27.4, "r²SCAN": 27.3, "PBEsol": 23.6}, "principal_values_in_HSE06_MHz": [75.5, -7.71, -5.88], "axis_of_b_in_HSE06": "0.73 0.68 -0.07", "quadrupole_coupling_eQVzz/h_MHz": {"HSE06": -4.7, "DD-PBE0": -4.7, "r²SCAN": -4.65, "PBEsol": -4.15}, "η_in_HSE06": 0.82}, {"nucleus": "⁷Li", "count": 1, "role": "the defect's own", "place_Å": "-0.23 0.04 -1.53", "from_the_nearest_atom_with_the_most_spin_Å": 3.1, "neighbours": "4 O at 1.85 to 2.05 Å", "spin_on_each_atom": {"HSE06": 0.0, "DD-PBE0": 0.0, "r²SCAN": 0.0, "PBEsol": 0.0}, "isotropic_a_MHz": {"HSE06": -0.07, "DD-PBE0": -0.07, "PBEsol": -0.08}, "axial_b_MHz": {"HSE06": 0.65, "DD-PBE0": 0.65, "r²SCAN": 0.61, "PBEsol": 0.57}, "principal_values_in_HSE06_MHz": [1.22, -0.83, -0.6], "axis_of_b_in_HSE06": "0.12 -0.04 0.99", "quadrupole_coupling_eQVzz/h_MHz": {"HSE06": -0.11, "DD-PBE0": -0.11, "r²SCAN": -0.11, "PBEsol": -0.1}}, {"nucleus": "¹⁷O", "count": 1, "place_Å": "0.74 -0.40 2.72", "from_the_nearest_atom_with_the_most_spin_Å": 1.35, "neighbours": "1 N at 1.35 Å and 1 In at 2.16 Å", "spin_on_each_atom": {"HSE06": 0.361, "DD-PBE0": 0.361, "r²SCAN": 0.343, "PBEsol": 0.34}, "spin_in_its_sphere_in_HSE06": {"s": 0.007, "p": 0.296}, "isotropic_a_MHz": {"HSE06": -35.8, "DD-PBE0": -35.1, "r²SCAN": -50.8, "PBEsol": -15.3}, "core's_part_of_a_in_HSE06_MHz": 52.5, "axial_b_MHz": {"HSE06": -63.3, "DD-PBE0": -63.3, "r²SCAN": -59.5, "PBEsol": -56.5}, "principal_values_in_HSE06_MHz": [-162, 28.9, 26.1], "axis_of_b_in_HSE06": "0.70 0.71 -0.06", "quadrupole_coupling_eQVzz/h_MHz": {"HSE06": -11.1, "DD-PBE0": -11.1, "r²SCAN": -11.3, "PBEsol": -10.8}, "η_in_HSE06": 0.84}, {"nucleus": "⁶⁹Ga", "count": 1, "place_Å": "1.63 -1.00 0.69", "from_the_nearest_atom_with_the_most_spin_Å": 1.9, "neighbours": "3 O at 1.82 to 1.84 Å and 1 N at 1.90 Å", "spin_on_each_atom": {"HSE06": 0.001, "DD-PBE0": 0.001, "r²SCAN": 0.0, "PBEsol": 0.003}, "spin_in_its_sphere_in_HSE06": {"s": -0.003, "p": -0.003, "d": 0.005}, "isotropic_a_MHz": {"HSE06": -57.0, "DD-PBE0": -56.6, "r²SCAN": -65.0, "PBEsol": -50.0}, "axial_b_MHz": {"HSE06": 2.77, "DD-PBE0": 2.77, "r²SCAN": 2.76, "PBEsol": 2.77}, "principal_values_in_HSE06_MHz": [-60.3, -59.1, -51.4], "axis_of_b_in_HSE06": "-0.06 0.97 0.23", "quadrupole_coupling_eQVzz/h_MHz": {"HSE06": 12.9, "DD-PBE0": 12.9, "r²SCAN": 12.2, "PBEsol": 11.7}, "η_in_HSE06": 0.68}, {"nucleus": "¹¹⁵In", "count": 1, "place_Å": "-0.36 0.16 4.49", "from_the_nearest_atom_with_the_most_spin_Å": 3.02, "neighbours": "6 O at 2.09 to 2.28 Å", "spin_on_each_atom": {"HSE06": 0.0, "DD-PBE0": 0.0, "r²SCAN": 0.0, "PBEsol": 0.001}, "spin_in_its_sphere_in_HSE06": {"s": -0.001, "p": -0.001, "d": 0.001}, "isotropic_a_MHz": {"HSE06": -32.8, "DD-PBE0": -32.2, "r²SCAN": -40.0, "PBEsol": -34.5}, "axial_b_MHz": {"HSE06": 0.83, "DD-PBE0": 0.84, "r²SCAN": 0.75, "PBEsol": 0.91}, "principal_values_in_HSE06_MHz": [-33.8, -33.5, -31.2], "axis_of_b_in_HSE06": "-0.10 0.78 0.62", "quadrupole_coupling_eQVzz/h_MHz": {"HSE06": 127, "DD-PBE0": 127, "r²SCAN": 121, "PBEsol": 120}, "η_in_HSE06": 0.68}, {"nucleus": "⁶⁹Ga", "count": 1, "place_Å": "-0.18 2.00 1.28", "from_the_nearest_atom_with_the_most_spin_Å": 2.1, "neighbours": "4 O at 1.87 to 2.06 Å and 1 N at 2.10 Å", "spin_on_each_atom": {"HSE06": 0.012, "DD-PBE0": 0.012, "r²SCAN": 0.01, "PBEsol": 0.013}, "spin_in_its_sphere_in_HSE06": {"s": 0.001, "p": 0.006, "d": 0.007}, "isotropic_a_MHz": {"HSE06": 4.02, "DD-PBE0": 4.42, "r²SCAN": -12.3, "PBEsol": 10.5}, "axial_b_MHz": {"HSE06": 7.9, "DD-PBE0": 7.94, "r²SCAN": 7.42, "PBEsol": 7.78}, "principal_values_in_HSE06_MHz": [19.8, -4.62, -3.15], "axis_of_b_in_HSE06": "-0.44 0.89 -0.09", "quadrupole_coupling_eQVzz/h_MHz": {"HSE06": 19.8, "DD-PBE0": 19.8, "r²SCAN": 18.5, "PBEsol": 18.0}, "η_in_HSE06": 0.38}, {"nucleus": "⁶⁷Zn", "count": 1, "place_Å": "-1.92 -0.93 1.29", "from_the_nearest_atom_with_the_most_spin_Å": 2.34, "neighbours": "4 O at 1.95 to 2.21 Å", "spin_on_each_atom": {"HSE06": 0.037, "DD-PBE0": 0.037, "r²SCAN": 0.041, "PBEsol": 0.048}, "spin_in_its_sphere_in_HSE06": {"s": 0.003, "p": 0.011, "d": 0.014}, "isotropic_a_MHz": {"HSE06": 9.28, "DD-PBE0": 9.29, "r²SCAN": 6.79, "PBEsol": 14.8}, "axial_b_MHz": {"HSE06": 3.67, "DD-PBE0": 3.69, "r²SCAN": 4.04, "PBEsol": 4.16}, "principal_values_in_HSE06_MHz": [16.6, 7.15, 4.07], "axis_of_b_in_HSE06": "0.93 0.36 -0.04", "quadrupole_coupling_eQVzz/h_MHz": {"HSE06": 24.2, "DD-PBE0": 24.3, "r²SCAN": 24.0, "PBEsol": 23.3}, "η_in_HSE06": 0.13}, {"nucleus": "¹⁷O", "count": 1, "place_Å": "-1.87 -0.92 -0.92", "from_the_nearest_atom_with_the_most_spin_Å": 3.35, "neighbours": "2 Ga at 1.89 to 1.90 Å, 1 Li at 2.00 Å and 1 Zn at 2.21 Å", "spin_on_each_atom": {"HSE06": 0.014, "DD-PBE0": 0.014, "r²SCAN": 0.021, "PBEsol": 0.027}, "spin_in_its_sphere_in_HSE06": {"s": 0.001, "p": 0.012}, "isotropic_a_MHz": {"HSE06": -6.27, "DD-PBE0": -6.27, "r²SCAN": -8.72, "PBEsol": -7.94}, "core's_part_of_a_in_HSE06_MHz": 2.03, "axial_b_MHz": {"HSE06": -2.58, "DD-PBE0": -2.57, "r²SCAN": -3.57, "PBEsol": -4.33}, "principal_values_in_HSE06_MHz": [-11.4, -3.71, -3.68], "axis_of_b_in_HSE06": "0.37 0.14 0.92", "quadrupole_coupling_eQVzz/h_MHz": {"HSE06": 4.49, "DD-PBE0": 4.5, "r²SCAN": 4.42, "PBEsol": 4.32}, "η_in_HSE06": 0.77}], "agreement_between_methods": {"about": "Each is against HSE06. The overlap is 1 − Σ|s − s′|/Σ(|s| + |s′|) over all atoms, and is 1 where their spins are the same. The counts and the mean are over the shells above that have a principal value of 5 MHz or more in HSE06, and the mean is of the changes' sizes, in the principal value whose axis lies nearest to that of HSE06's largest. DD-PBE0 has nearly HSE06's share of exact exchange in this host, so their agreement is little test.", "DD-PBE0": {"overlap_of_the_atoms'_spins": 1.0, "shells_with_the_same_sign_of_a": "7 of 7", "same_strongest_shell": true, "mean_change_in_the_largest_principal_value_percent": 1}, "r²SCAN": {"overlap_of_the_atoms'_spins": 0.97, "shells_with_the_same_sign_of_a": "6 of 7", "same_strongest_shell": true, "mean_change_in_the_largest_principal_value_percent": 28}, "PBEsol": {"overlap_of_the_atoms'_spins": 0.92, "shells_with_the_same_sign_of_a": "7 of 7", "same_strongest_shell": true, "mean_change_in_the_largest_principal_value_percent": 25}}, "host_crystal": {"space_group": "P2/m", "primitive_cell_Å": ["6.6346 0.0248 0.0275", "-1.6479 2.8543 0.0000", "1.6985 0.9806 8.6074"], "supercell_matrix": [[-2, -3, 1], [0, 3, -1], [-1, -3, -1]], "nearest_image_Å": 13.2}, "run_times": ["a rough start in PBEsol or PBEsol+U, an HSE06 relaxation, and the couplings in HSE06 and then in the three other methods, in VASP (168 atoms): 10,501 s on 32 vCPUs (Intel Xeon)."]}